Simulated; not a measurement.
{"property": "core-level binding energies and their shifts (XPS)", "surface": "α-cristobalite SiO₂(101) with 4.9 single silanols per nm²", "species": "What this step leaves on the surface.", "step": "Oxidant's insertion, on α-cristobalite SiO₂(101) with 4.9 single silanols per nm²: first ZnMe₂ binds at O–H and loses Me as CH₄; and in this step O₃ enters the grafted atom's bond to Me", "equation": "O–ZnMe* + O₃ → O–Zn(OOOMe)*", "notation": "A star marks what is bound to the surface. The atoms before a grafted atom count the surface's hydrogens that its ligands have taken, and it may be bonded to more. Me is methyl.", "molecules": ["ZnMe₂, dimethylzinc", "O₃, ozone"], "structure_from": "r²SCAN+rVV10 in our DFT code relaxed it, after a search with a learned potential. In that functional the step's energy is -2.77 eV, where a negative one is downhill. That doesn't show that the step occurs, and the product may have lower forms.", "series": ["Core levels after a step on α-cristobalite SiO₂(101) with 4.9 single silanols per nm²: first ZnL₂ binds at O–H and loses L as HL; and in this step O₃ enters the grafted atom's bond to L, changing the ligand L"], "slab": "The slab was cut from the bulk crystal, with two sheets of tetrahedra. Its lowest layers are held at the bulk's places, and their cut bonds are capped with H. Its top was annealed with the learned potential PET-MAD-S 1.6, and r²SCAN+rVV10 then chose among several forms. Here its cell has 67 O, 32 Si, 18 H, Zn and C in all, on 1.63 nm², which makes 0.61 of the added species per nm².", "definition": "A binding energy is the energy that takes one electron out of that atom's core shell, with the other electrons relaxed and the nuclei held, as in the main line of an X-ray photoelectron spectrum (XPS). It counts from the clean face's vacuum level, with the substrate's own lines held where they are on the clean face, as spectra are aligned in practice. A measured spectrum counts from the sample's Fermi level, and so lies several eV lower, so it's the distances between the lines here, the substrate's included, that compare with one. A shift is this line less the other, so that a positive one is a higher binding energy. Its initial-state part is the change in the depth of the shell's Kohn–Sham level without a hole, and its final-state part is the rest, which is negative where the hole is better screened. Satellites, multiplets and vibrations are left out.", "method": "Plane-wave PAW DFT in VASP 6.6.1, in r²SCAN, HSE06 and PBEsol, all on that one structure, with a cutoff of 450 eV, real-space projectors, Gaussian smearing of 0.05 eV, the Γ point, and the Coulomb kernel cut off across the vacuum. The PAW files are O, Si_GW, H, Zn and C. Each energy is the difference of two self-consistent total energies, with and without the hole (ΔSCF). The hole is spherical and has no spin, and the rest of the core is frozen. The runs have no spin. The electron leaves the slab. Our own classical correction turns the thin slab, with a hole in every cell, into a thick solid with one hole. It treats the hole as a charge in a layered dielectric (after Komsa and Pasquarello, Phys. Rev. Lett. 110, 095505, 2013), whose permittivity is the slab's own answer to a field in r²SCAN. With a hole the bands' fillings are held, with few or no empty bands, so VASP's warnings of too few bands and of their order are expected. The energy is minimised until a step gains under 3 meV, or for at most 16 steps (twice, if those still gain over 30), in PBEsol from the ground state's orbitals, and then in each other functional from the last one's. That aims at the state which grows out of the ground state, though where the hole pulls an empty level down, electrons can drift into it. Charges are Bader's, from critic2, and count the hole's own. They're only a rough guide to a shift, since a hole makes its atom's basin swell, and the border between two atoms of one element moves easily. So a species' gain of Bader electrons overstates what the hole draws from the slab, most of all where its atom is bonded to the surface. A bond here is a distance within about 0.4 Å of the sum of two covalent radii.", "scale": "The calculation gives only differences, so each functional is made to match one measured line of each element, which no shift depends on: Zn 2p3/2 at 1021.8 eV from the Fermi level in zinc (as given by the X-Ray Data Booklet), with HSE06 made to match r²SCAN on ZnMe2 gas instead; O 1s at 539.9 eV in H2O gas (as given by Ozaki et al., 2016); C 1s at 290.84 eV in CH4 gas (as given by Wang and Chong, 2025); Si 2p3/2 at 107.1 eV in SiH4 gas (our estimate from the 107.3 eV that Ozaki et al., 2016 give for Si 2p, which we take for the doublet's centre). ", "known_errors": "Our lab check was on OH, water and small molecules on oxides, half of them on TiO₂. r²SCAN missed 14 measured shifts between two lines of one element in one sample by 0.30 eV on average, or 11% of their mean size (HSE06 by 0.31 eV and PBEsol by 0.29 eV), and by 1.1 at most, and had the right sign in 14 of the 14 of 0.2 eV or more. It missed 4 distances between lines of unlike elements by 0.34 eV on average, or 0.16% (HSE06 by 0.26 eV and PBEsol by 0.53 eV), and by 0.5 at most. That met our own marks. It had no case like this one, with such a species on this sort of substrate, so these values' errors may be larger. The scale of Zn is set in a metallic crystal, and carries over to other materials less well. On such scales r²SCAN's binding energies of gases were off from measurements by -0.1 to +0.1 eV for Sn, -1.2 to -0.3 eV for Ti, -1.1 to -0.3 eV for Cr, +0.3 to +0.4 eV for Fe and +0.2 to +0.9 eV for Co (at most 0.3%), and no other element was tested. A distance between such a line and another element's has that error too, and shifts between like compounds should be surer. On the molecules by which we chose the PAW files, r²SCAN's shifts differed on average from those of all-electron PySCF, whose whole core relaxes, by 0.14 eV for Zn (6%; 3 molecules; 0.29 eV in the final-state part alone), 0.03 eV for O (2%; 8 molecules; 0.05 eV in the final-state part alone), 0.05 eV for C (1%; 10 molecules; 0.03 eV in the final-state part alone) and 0.18 eV for Si (7%; 6 molecules; 0.11 eV in the final-state part alone). In tests on a few insulators and semiconductors, a line moved by 0.03 eV on average and 0.16 at most with the holes twice as far apart, at the same coverage (21 holes, in PBEsol); by 0.03 eV on average and 0.10 at most with a thicker slab (9 holes, in PBEsol); by 0.01 eV on average and 0.08 at most with a finer k-mesh (15 holes, in PBEsol); by 0.03 eV on average and 0.13 at most with a cutoff of 600 eV and exact projectors (9 holes, in r²SCAN). Between our thin slabs of one compound, the distance of the substrate's own lines from each other varies by up to about 0.4 eV (0.7 in SrTiO₃). No shift of a surface species from a free molecule was checked against measurements, and such a one also has the error of the face's vacuum level. The lines are for this coverage, and include the field of the species in the other cells. In three PBEsol tests outside metals, a quarter of the coverage moved a line by 0.14 to 0.37 eV, or 14 to 27% of the species' change to the vacuum level. A line also depends on its structure: bonds 0.02 Å shorter moved one molecule's Hf 4f by 0.22 eV.", "substrate": {"about": "Its own lines are of a hole on one atom near the clean slab's middle, which is only 4 Å under its outermost atoms, moved by their initial-state shifts to the mean of that element's atoms there.", "binding_energy_eV": {"Si 2p3/2": {"r²SCAN": 108.64, "HSE06": 108.69, "PBEsol": 108.4}, "O 1s": {"r²SCAN": 537.97, "HSE06": 537.95, "PBEsol": 537.94}}, "electronic_permittivity_in_the_slab's_middle_in_r²SCAN": 2.2, "change_of_the_vacuum_level_from_the_clean_face's_in_r²SCAN_eV": -0.2}, "lines": [{"line": "Zn 2p3/2", "atom": "Zn1", "which_is": "Zn in CH3O3Zn, bonded to 2 O, and to 2 O of the surface", "atoms_like_it_with_itself": 1, "bond_lengths_ang": {"O": [1.9, 2.24], "surface O": [1.8, 2.18]}, "height_over_the_clean_face's_outermost_heavy_atom_ang": 0.5, "binding_energy_eV": {"r²SCAN": 1028.23, "HSE06": 1028.37, "PBEsol": 1028.1}, "shifts": [{"from": "free ZnMe2's Zn bonded to 2 C", "eV": {"r²SCAN": -0.45, "HSE06": -0.32, "PBEsol": -0.56}, "initial-state_part_in_r²SCAN_eV": -0.22, "final-state_part_in_r²SCAN_eV": -0.23}], "in_r²SCAN": {"bader_charge_without_and_with_the_hole_e": [1.33, 1.94], "species'_gain_of_bader_electrons_with_the_hole": 0.23, "correction_for_the_hole's_images_already_included_eV": 2.14}}, {"line": "O 1s", "atom": "O2", "which_is": "O in CH3O3Zn, bonded to O and Zn", "atoms_like_it_with_itself": 1, "bond_lengths_ang": {"O": [1.43], "Zn": [1.9]}, "hydrogen_bonds": ["accepted from O, 1.67 Å from the H"], "height_over_the_clean_face's_outermost_heavy_atom_ang": 1.3, "doubt": "Its energy was slow to settle, probably as electrons drifted into a level that the hole pulls down. So every functional's value may include some or all of that transfer, and a measured line may be split, or lie higher. ", "binding_energy_eV": {"r²SCAN": 537.98, "HSE06": 538.05, "PBEsol": 538.1}, "shifts": [{"from": "the substrate's own line", "eV": {"r²SCAN": 0.01, "HSE06": 0.09, "PBEsol": 0.16}, "initial-state_part_in_r²SCAN_eV": 0.54, "final-state_part_in_r²SCAN_eV": -0.53}, {"from": "free O3's O bonded to O", "eV": {"r²SCAN": -3.77, "HSE06": -3.71, "PBEsol": -3.68}, "initial-state_part_in_r²SCAN_eV": -2.05, "final-state_part_in_r²SCAN_eV": -1.72}], "in_r²SCAN": {"bader_charge_without_and_with_the_hole_e": [-0.58, -0.3], "species'_gain_of_bader_electrons_with_the_hole": 0.18, "correction_for_the_hole's_images_already_included_eV": 2.25}}, {"line": "C 1s", "atom": "C3", "which_is": "C in CH3O3Zn, bonded to 3 H and O", "atoms_like_it_with_itself": 1, "bond_lengths_ang": {"H": [1.09, 1.09, 1.09], "O": [1.43]}, "height_over_the_clean_face's_outermost_heavy_atom_ang": 3.2, "binding_energy_eV": {"r²SCAN": 292.48, "HSE06": 292.55, "PBEsol": 292.4}, "shifts": [{"from": "free ZnMe2's C bonded to 3 H and Zn", "eV": {"r²SCAN": 2.92, "HSE06": 3.0, "PBEsol": 2.71}, "initial-state_part_in_r²SCAN_eV": 2.95, "final-state_part_in_r²SCAN_eV": -0.03}], "in_r²SCAN": {"bader_charge_without_and_with_the_hole_e": [0.45, -0.63], "species'_gain_of_bader_electrons_with_the_hole": 0.1, "correction_for_the_hole's_images_already_included_eV": 2.37}}, {"line": "O 1s", "atom": "O4", "which_is": "O in CH3O3Zn, bonded to 2 O", "atoms_like_it_with_itself": 1, "bond_lengths_ang": {"O": [1.43, 1.46]}, "height_over_the_clean_face's_outermost_heavy_atom_ang": 2.7, "doubt": "Its energy was slow to settle, probably as electrons drifted into a level that the hole pulls down. So every functional's value may include some or all of that transfer, and a measured line may be split, or lie higher. ", "binding_energy_eV": {"r²SCAN": 540.46, "HSE06": 540.58, "PBEsol": 540.53}, "shifts": [{"from": "the substrate's own line", "eV": {"r²SCAN": 2.48, "HSE06": 2.63, "PBEsol": 2.59}, "initial-state_part_in_r²SCAN_eV": 2.77, "final-state_part_in_r²SCAN_eV": -0.29}, {"from": "free O3's O bonded to 2 O", "eV": {"r²SCAN": -6.84, "HSE06": -6.95, "PBEsol": -6.72}, "initial-state_part_in_r²SCAN_eV": -4.82, "final-state_part_in_r²SCAN_eV": -2.02}], "in_r²SCAN": {"bader_charge_without_and_with_the_hole_e": [-0.07, 0.03], "species'_gain_of_bader_electrons_with_the_hole": 0.16, "correction_for_the_hole's_images_already_included_eV": 2.3}}, {"line": "O 1s", "atom": "O5", "which_is": "O in CH3O3Zn, bonded to C, O and Zn", "atoms_like_it_with_itself": 1, "bond_lengths_ang": {"C": [1.43], "O": [1.46], "Zn": [2.24]}, "height_over_the_clean_face's_outermost_heavy_atom_ang": 2.7, "doubt": "Its energy was slow to settle, probably as electrons drifted into a level that the hole pulls down. So every functional's value may include some or all of that transfer, and a measured line may be split, or lie higher. ", "binding_energy_eV": {"r²SCAN": 539.78, "HSE06": 539.89, "PBEsol": 539.87}, "shifts": [{"from": "the substrate's own line", "eV": {"r²SCAN": 1.81, "HSE06": 1.94, "PBEsol": 1.93}, "initial-state_part_in_r²SCAN_eV": 2.26, "final-state_part_in_r²SCAN_eV": -0.45}, {"from": "free O3's O bonded to O", "eV": {"r²SCAN": -1.97, "HSE06": -1.86, "PBEsol": -1.9}, "initial-state_part_in_r²SCAN_eV": -0.32, "final-state_part_in_r²SCAN_eV": -1.65}], "in_r²SCAN": {"bader_charge_without_and_with_the_hole_e": [-0.63, -0.38], "species'_gain_of_bader_electrons_with_the_hole": 0.15, "correction_for_the_hole's_images_already_included_eV": 2.31}}, {"line": "O 1s", "atom": "O6", "which_is": "surface O bonded to H and Si, and to Zn of the species", "atoms_like_it_with_itself": 1, "bond_lengths_ang": {"H": [0.97], "Si": [1.66], "species Zn": [2.18]}, "hydrogen_bonds": ["donated to O, 2.29 Å from the H"], "height_over_the_clean_face's_outermost_heavy_atom_ang": 0.0, "binding_energy_eV": {"r²SCAN": 539.4, "HSE06": 539.42, "PBEsol": 539.3}, "shifts": [{"from": "the substrate's own line", "eV": {"r²SCAN": 1.43, "HSE06": 1.47, "PBEsol": 1.36}, "initial-state_part_in_r²SCAN_eV": 1.21, "final-state_part_in_r²SCAN_eV": 0.22}], "in_r²SCAN": {"bader_charge_without_and_with_the_hole_e": [-1.47, -0.93], "correction_for_the_hole's_images_already_included_eV": 2.06}}, {"line": "O 1s", "atom": "O7", "which_is": "surface O bonded to Si, and to Zn of the species", "atoms_like_it_with_itself": 1, "bond_lengths_ang": {"Si": [1.58], "species Zn": [1.8]}, "height_over_the_clean_face's_outermost_heavy_atom_ang": -0.2, "binding_energy_eV": {"r²SCAN": 536.4, "HSE06": 536.37, "PBEsol": 536.48}, "shifts": [{"from": "the substrate's own line", "eV": {"r²SCAN": -1.57, "HSE06": -1.58, "PBEsol": -1.46}, "initial-state_part_in_r²SCAN_eV": -1.16, "final-state_part_in_r²SCAN_eV": -0.41}], "in_r²SCAN": {"bader_charge_without_and_with_the_hole_e": [-1.46, -0.82], "correction_for_the_hole's_images_already_included_eV": 2.04}}], "agreement_of_the_functionals": {"shifts_whose_sign_they_agree_on": 9, "shifts_whose_sign_they_disagree_on": 0, "other_shifts_within_0.1_eV_of_zero_in_one_or_more": 1, "their_mean_span": "0.16 eV, or 7% of the shifts' mean size"}, "clean_face's_top_atoms'_binding_energies_in_r²SCAN_eV": ["O bonded to H and Si, 0.3 Å deep: 538.52", "O bonded to 2 Si, 1.3 Å deep: 538.13", "O bonded to 2 Si, 1.9 Å deep: 538.04", "O bonded to 2 Si, 2.9 Å deep: 537.98"], "structure": {"about": "In Å, with z along the outward normal. The atoms with lines are numbered, and the rest of the species and the slab's nearest atoms follow.", "cell_ang": [[12.857, 0.0, 0.0], [-2.052, 12.692, 0.0], [0.0, 0.0, 23.0]], "atoms": ["Zn1 0.00 0.00 0.00", "O2 0.39 1.68 0.79", "C3 1.67 -0.27 2.66", "O4 0.06 1.34 2.14", "O5 0.32 -0.10 2.21", "O6 1.99 -0.67 -0.56", "O7 -1.30 -0.98 -0.78", "H 1.76 0.10 3.68", "H 2.36 0.24 1.99", "H 1.84 -1.35 2.64", "H 2.14 -1.63 -0.57", "Si -1.52 -1.52 -2.25", "Si 2.33 0.11 -1.99", "H -0.96 2.43 0.13", "O 0.96 0.94 -2.25", "O 2.53 -1.01 -3.13", "O -0.66 -2.88 -2.49", "O -1.72 2.72 -0.44", "O -1.03 -0.42 -3.37", "O -3.05 -1.95 -2.58", "O 3.58 1.11 -1.85", "O 2.45 -3.88 -0.90", "Si -0.22 0.97 -3.39", "H 3.35 -3.95 -0.54", "O 4.69 -2.21 -2.29"]}, "run_times": ["the ground state of a slab in VASP, in PBEsol and then r²SCAN and then HSE06, with its answer to a field (119 atoms): 1,729 s on 16 vCPUs (AMD EPYC).", "a core hole of a slab in VASP, in PBEsol and then r²SCAN and then HSE06, 7 runs (119 atoms): 731 to 1,122 s each on 16 vCPUs (AMD EPYC, Intel Xeon)."]}